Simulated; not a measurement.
{"formula": "Sc2MgAl5", "space_group": "Amm2", "property": "relaxed structure and formation energy", "method": {"name": "r²SCAN", "program": "dft", "known_error": "On alloys and other crystals with few anions or none in our tests, it missed measured formation enthalpies by 0.05 eV per atom and volumes by 1.5% on average. Its competing phases and elements may have used any of our builds. Put on one zero, their energies agreed within 0.13 meV per atom in nine of ten, but about one magnetic run in fifty ended in another state."}, "notes": ["A learned potential took the relaxation's first steps, and DFT finished it. No distortion of lower symmetry was looked for, except any that an order of spins or orbitals brings, so the crystal may be unstable against one.", "The hull is built from a list of measured and predicted phases of these elements, in the same method. Most of those were relaxed by a learned potential and then loosely by DFT, which in a few left the potential's cell as it was.", "In our tests the cohesive energies of 22 transition metals missed by 0.4 eV per atom on average, and a compound carries its elements' errors in proportion.", "The states at the Fermi level are averaged over about 0.1 eV.", "A label such as Sc1 counts that element's sites, in the structure's order.", "The formation energy is relative to hcp Sc (ferromagnetic in r²SCAN, unlike the real metal; the moments lower that metal by about 40 meV per Sc atom), hcp Mg and fcc Al.", "Our list of phases has no other structure of this formula, so none was compared."], "values": {"formation_energy_eV_per_atom": -0.368, "energy_above_hull_meV_per_atom": 71, "cohesive_energy_eV_per_atom": 3.83, "band_gap_eV": 0.0, "states_at_fermi_level_per_eV_per_atom": 0.32, "unenhanced_sommerfeld_coefficient_mJ_per_K2_per_mol_of_atoms": 0.76, "density_g_per_cm3": 2.9, "volume_Å3_per_atom": 17.85, "magnetic_order": "none", "dimensions_of_bonding": 3, "is_polar": true, "nearest_neighbours_Å": {"Al–Al": 2.81, "Mg–Al": 2.85, "Sc–Al": 2.9}, "neighbours": {"Sc1": "10 Al (4 at 2.94 and 6 at 2.96 Å) and 2 Mg at 2.98 Å [anticuboctahedron]", "Sc2": "10 Al (2 at 2.90, 4 at 2.96 and 4 at 2.98 Å) and 2 Mg at 2.95 Å [anticuboctahedron]", "Mg": "8 Al (2 at 2.85, 4 at 2.89 and 2 at 3.02 Å) and 4 Sc (2 at 2.95 and 2 at 2.98 Å) [anticuboctahedron]", "Al1": "8 Al (2 at 2.82, 4 at 2.87 and 2 at 3.05 Å) and 4 Sc (2 at 2.96 and 2 at 2.98 Å) [anticuboctahedron]", "Al2": "6 Al (1 at 2.81, 4 at 2.87 and 1 at 3.15 Å), 2 Mg at 2.85 and 3.02 Å and 4 Sc (2 at 2.94 and 2 at 2.96 Å) [anticuboctahedron]", "Al3": "6 Al at 2.82 to 3.10 Å, 2 Mg at 2.89 Å and 4 Sc (1 at 2.90, 2 at 2.96 and 1 at 2.98 Å) [anticuboctahedron]"}, "lowest_mixture_of_other_formulas": [{"formula": "ScAl3", "space_group": "Pm-3m", "share_of_atoms": 0.5, "formation_energy_eV_per_atom": -0.481, "structure_is_from": "the Materials Project"}, {"formula": "ScAl2", "space_group": "Fd-3m", "share_of_atoms": 0.375, "formation_energy_eV_per_atom": -0.53, "structure_is_from": "the Materials Project"}, {"formula": "Mg", "share_of_atoms": 0.125}], "energy_above_that_mixture_meV_per_atom": 71}, "structure": {"cell": {"a": 4.735, "b": 5.954, "c": 10.128}, "sites": [["Sc", "2a", 0, 0, 0], ["Sc", "2b", 0.5, 0, 0.326], ["Mg", "2a", 0, 0, 0.5004], ["Al", "2b", 0.5, 0, 0.825], ["Al", "4d", 0, 0.2359, 0.7454], ["Al", "4e", 0.5, 0.2393, 0.5846]], "relaxed_in": "r²SCAN", "before_relaxation": {"source": "a calculated one from the Open Quantum Materials Database", "space_group": "Amm2", "cell": {"a": 4.769, "b": 5.966, "c": 10.148}, "sites": [["Sc", "2a", 0, 0, 0], ["Sc", "2b", 0.5, 0, 0.3263], ["Mg", "2a", 0, 0, 0.5005], ["Al", "2b", 0.5, 0, 0.8254], ["Al", "4d", 0, 0.237, 0.746], ["Al", "4e", 0.5, 0.2406, 0.5843]]}}, "notes_on_the_results": {"notes": ["No lower state came from starting with parallel or opposed spins."]}, "run_times": {"relaxation_and_ground_state": ["The learned potential PET-MAD, first guess at the structure, which DFT may not use (8 atoms): 10 s on 4 vCPUs (AMD EPYC).", "r²SCAN single point, 7 runs (8 atoms): from 8 s (72 k-points, spin-polarised) to 18 s (252 k-points, spin-polarised, light settings) on 4 vCPUs (AMD EPYC), summing to 93 s.", "r²SCAN single point, 4 runs (16 atoms, spin-polarised, light settings): from 8 s to 14 s (both of those: 126 k-points) on 16 vCPUs (AMD EPYC), summing to 39 s.", "r²SCAN relaxation, 2 runs (8 atoms): 11 s (672 k-points, 4 steps) and 13 s (256 k-points, 6 steps) on 16 vCPUs (AMD EPYC).", "r²SCAN single point with band energies (8 atoms, 300 k-points, bands at 266 k-points): 12 s on 16 vCPUs (AMD EPYC).", "Together these used 27 vCPU-minutes."]}}